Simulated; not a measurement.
{"formula": "Co2Ni5Ir", "space_group": "Immm", "property": "electric field gradients and quadrupole couplings", "method": {"name": "r²SCAN", "program": "our DFT code", "known_error": "These runs use our DFT code's usual PAW data, as the ground state did."}, "notes": ["The gradients are for atoms at rest. Vzz is the tensor's principal value of largest size. A coupling is the size of eQVzz/h, for the isotope's tabulated quadrupole moment Q (Stone, IAEA, INDC(NDS)-0833, 2021). A site's number counts its element's sites in the structure's order.", "Spin–orbit coupling is left out, which can move the gradients at and beside Ir. In our tests it moved some heavy elements' by next to nothing, and Bi's in Bi₂Se₃ by over half.", "The gradients are those of the magnetic state, whose order, uneven filling of the orbitals or slight distortion can give a site a gradient or an asymmetry that the structure's symmetry forbids. Where it makes a site's atoms differ, the largest is given. An NQR line leaves out the hyperfine field of that order, which would split it.", "The remaining notes are on the crystal's structure and ground state.", "r²SCAN puts the magnetic metals Cr, Fe and Co too low in energy beside many of their compounds, so one that has been made can seem unstable, most of all where that element is among its competing phases.", "r²SCAN can give a metal moments that are too large, or that the real one lacks, and can choose the wrong order."], "caution": "Some of these results are doubtful; see the notes after them.", "structure": {"cell": {"a": 2.492, "b": 7.691, "c": 9.347}, "sites": [["Co", "4i", 0, 0, 0.2542], ["Ni", "2a", 0, 0, 0], ["Ni", "8l", 0, 0.27, 0.3706], ["Ir", "2d", 0.5, 0, 0.5]], "relaxed_in": "r²SCAN", "starting_structure": "a calculated one from the Alexandria database"}, "values": {"sites": {"Co": {"Vzz_1e21_V_per_m2": -2.41, "asymmetry": 0.58, "isotope": "59Co", "quadrupole_coupling_size_MHz": 24.4, "highest_NQR_line_MHz": 5.05}, "Ni1": {"Vzz_1e21_V_per_m2": -1.15, "asymmetry": 0.84, "isotope": "61Ni", "quadrupole_coupling_size_MHz": 4.49, "highest_NQR_line_MHz": 2.49}, "Ni2": {"Vzz_1e21_V_per_m2": -1.19, "asymmetry": 0.81, "isotope": "61Ni", "quadrupole_coupling_size_MHz": 4.64, "highest_NQR_line_MHz": 2.56}, "Ir": {"Vzz_1e21_V_per_m2": 10.4, "asymmetry": 0.99, "isotope": "191Ir", "quadrupole_coupling_size_MHz": 204, "highest_NQR_line_MHz": 118}}}, "ground_state": {"method": "r²SCAN", "program": "our DFT code", "energy_above_hull_meV_per_atom": 92, "magnetic_order": "ferromagnetic"}, "notes_on_the_results": {"notes": ["At Ir, a coarser mesh of k-points changes the gradient by 11%.", "By Löwdin's projections in our DFT code, Ir's d orbitals hold 8.06 electrons, and dxy + dx²−y² − (dxz + dyz)/2 − dz² is −0.10, with z along the axis of Vzz. These counts move charge from anions to cations, so they compare only between sites with like neighbours, and to about 0.03 electron. A positive imbalance makes Vzz more positive, but uneven p orbitals, which aren't counted, often outweigh it.", "The gradient at Ir is less sure than the known error says.", "The gradient at Ni1 and Ni2 is less sure than the known error says. In our repeats of gradients over 0.3 × 10²¹ V/m² that passed our other checks, our DFT code's and VASP's sizes differed by over a quarter at 17 of 48 sites of Ni, against 4% of the sites of most other elements.", "At Co, Ni1 and Ni2, a coarser mesh of k-points may change the gradient by up to a quarter, or by 0.04 × 10²¹ V/m² where it is small.", "Where the asymmetry is near 1, Vzz's sign and axis say little."]}, "run_times": {"this_property": ["Our DFT code, r²SCAN single point with electric field gradients (8 atoms, 4,608 k-points, spin-polarised): 2.5 min on 16 vCPUs (Intel Xeon).", "Our DFT code, r²SCAN single point with electric field gradients on a coarser k-mesh as a check (8 atoms, 2,187 k-points, spin-polarised): 90 s on 16 vCPUs (Intel Xeon).", "Our DFT code, r²SCAN single point (8 atoms, 1,029 k-points, spin-polarised): 69 s on 16 vCPUs (Intel Xeon).", "Together these used 82 vCPU-minutes."]}}